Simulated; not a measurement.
{"formula": "Mn4Al13Si4", "space_group": "F-43m", "property": "electric field gradients and quadrupole couplings", "method": {"name": "r²SCAN", "program": "dft", "known_error": "In our tests on 74 crystals, none a known magnet or with a U, 83 quadrupole couplings lay typically 10% from the measured ones, but small ones can be far off, and in four salts with nearly degenerate d orbitals Fe's Mössbauer splittings were mostly 1.6 to 3 times too large."}, "notes": ["The gradients are for atoms at rest. Vzz is the tensor's principal value of largest size. A coupling is the size of eQVzz/h, for the isotope's tabulated quadrupole moment Q (Stone, IAEA, INDC(NDS)-0833, 2021). A site's number counts its element's sites in the structure's order.", "The remaining notes are on the crystal's structure and ground state.", "r²SCAN can give a metal moments that are too large, or that the real one lacks, and can choose the wrong order."], "caution": "Some of these results are doubtful; see the notes after them.", "structure": {"cell": {"a": 10.761}, "sites": [["Mn", "16e", 0.343, 0.343, 0.343], ["Al", "4a", 0, 0, 0], ["Al", "24f", 0.3058, 0, 0], ["Al", "24g", 0.5605, 0.25, 0.25], ["Si", "16e", 0.1289, 0.1289, 0.1289]], "relaxed_in": "r²SCAN", "starting_structure": "a guess, made by putting other elements into another crystal's structure, and relaxing or resizing it with learned potentials"}, "values": {"sites": {"Mn": {"Vzz_1e21_V_per_m2": -1.6, "asymmetry": 0.36, "isotope": "55Mn", "quadrupole_coupling_size_MHz": 12.8, "highest_NQR_line_MHz": 3.75}, "Al1": {"Vzz_1e21_V_per_m2": -0.27, "asymmetry": 0.0, "Vzz_axis": "along ⟨111⟩ (towards a neighbouring Si)", "isotope": "27Al", "quadrupole_coupling_size_MHz": 0.955, "highest_NQR_line_MHz": 0.286}, "Al2": {"Vzz_1e21_V_per_m2": -4.93, "asymmetry": 0.19, "Vzz_axis": "along ⟨110⟩ (towards a neighbouring Mn)", "isotope": "27Al", "quadrupole_coupling_size_MHz": 17.5, "highest_NQR_line_MHz": 5.2}, "Al3": {"Vzz_1e21_V_per_m2": 1.11, "asymmetry": 0.15, "Vzz_axis": "along ⟨110⟩", "isotope": "27Al", "quadrupole_coupling_size_MHz": 3.92, "highest_NQR_line_MHz": 1.17}, "Si": {"Vzz_1e21_V_per_m2": -6.01, "asymmetry": 0.06}}}, "ground_state": {"method": "r²SCAN", "program": "dft", "energy_above_hull_meV_per_atom": 48, "magnetic_order": "ferrimagnetic", "kind_of_order_is_decided_in_this_method": false}, "notes_on_the_results": {"notes": ["By Löwdin's projections, Al1's p orbital along the axis of Vzz holds 0.69 electrons, and the two across it 0.68 each on average; Al2's p orbital along the axis of Vzz holds 0.83 electrons, and the two across it 0.62 each on average; Al3's p orbital along the axis of Vzz holds 0.67 electrons, and the two across it 0.73 each on average. These counts move charge from anions to cations, so they compare only between sites with like neighbours, and to about 0.03 electron. In our tests such counts followed large changes of a gradient, but not always those of about 10%.", "The structure's symmetry would allow no gradient at Al1, but the magnetic order, or a distortion too slight to be shown, breaks that symmetry.", "At Mn and Si, a coarser mesh of k-points may change the gradient by up to a quarter, or by 0.04 × 10²¹ V/m² where it is small.", "The gradients are those of the magnetic state, whose order, uneven filling of the orbitals or slight distortion can give a site a gradient or an asymmetry that the structure's symmetry forbids. Where it makes a site's atoms differ, the largest is given. Vzz runs from −4.93 to −4.77 at Al2, from +0.98 to +1.11 at Al3 and from −1.60 to −1.50 at Mn. An NQR line leaves out the hyperfine field of that order, which would split it.", "The remaining notes are on the crystal's structure and ground state.", "The magnetic order is undecided, since the lowest states are too close to rank with confidence.", "In its magnetic order, a distortion strains the crystal by up to 0.3% and shifts atoms by up to 0.03 Å, which is averaged out in the structure that is given."]}, "run_times": {"this_property": ["r²SCAN single point with electric field gradients, 2 runs (21 atoms, spin-polarised): 52 s (7×7×7 k-mesh) and 86 s (9×9×9 k-mesh) on 16 vCPUs (AMD EPYC).", "r²SCAN single point (21 atoms, 432 k-points, spin-polarised): 61 s on 16 vCPUs (AMD EPYC).", "Together these used 53 vCPU-minutes."]}}